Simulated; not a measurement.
{"title": "Selective deposition: a molecule's loss from a full layer of SiMe₃(NEt₂) [(diethylamino)trimethylsilane] on bare Ru(0001), by H₂ [hydrogen]", "notation": "A star marks what is bound to the surface. Where an atom or a bond is called the face's, it may be the layer's.", "scope": "Only a few sorts of loss were searched, and “the by-product” is whatever leaves the layer. The co-reactant has to react within the layer. Any that splits elsewhere on the metal and diffuses in is left out. No other isomer of what leaves was searched.", "series": [{"series": "Selective deposition: a molecule's loss from a layer of SiMe₃(NEt₂) [(diethylamino)trimethylsilane] on each surface, by H₂ [hydrogen]", "what_changes": "the surface"}, {"series": "Selective deposition: a molecule's loss from a layer of each inhibitor on bare Ru(0001), by H₂ [hydrogen]", "what_changes": "the inhibitor"}, {"series": "Selective deposition: a molecule's loss from a layer of SiMe₃(NEt₂) [(diethylamino)trimethylsilane] on bare Ru(0001), by each co-reactant", "what_changes": "the co-reactant"}], "method": {"slab": "The slab was cut from the bulk crystal, with 4 atomic layers. The lowest 2 are held at the bulk's places. Its pattern was then repeated in a wider cell. It carries a layer of SiC₇H₁₈N from SiMe₃(NEt₂), held by C–Ru and N–Ru bonds (SiMe₃(NEt₂) → SiC₇H₁₈N* + ½ H₂), with 3 in the cell, or 1.9 per nm². Learned potentials proposed that packing, and it's full by our own criterion. For each sort of loss up to three molecules were tried, from the half that the potential finds better held (or the nearest pairs, for a disulfide), and the easiest is given. A weaker one may go sooner, and the last ones later. For this record DFT relaxed all but the 50 held atoms of the slab's 181 (Ru₁₀₀Si₃C₂₁H₅₄N₃), in a periodic cell of 13.49 by 13.49 Å at 120° (1.57 nm²) that is 27.5 Å high.", "dft": "Plane-wave PAW DFT, with a cutoff of 510 eV (around which the plane waves fade out), a 2×2 mesh of k-points shifted from Γ by 0.5 and 0.5 of a step, Gaussian smearing of 0.2 eV and a dipole correction. Each gas is one molecule in a box, at the same cutoff. Structures were converged on r²SCAN+rVV10's own forces, to 0.03 eV/Å unless a doubt says otherwise, by our optimiser, in which a learned potential only chooses the next point. Each energy is then a single point with a search for lower electronic states, magnetic ones included. The values in optB88-vdW, rev-vdW-DF2 and RPBE are such single points on r²SCAN+rVV10's structures, and not those methods' own minima or saddles. RPBE has no dispersion term, so can put a state that dispersion binds, as it does a large adsorbed molecule, far too high.", "search_for_poses": "The bound state is the lowest unreacted one that the searches for reactions met, so only places near the reacting sites were tried.", "search_for_reactions": "The sorts of reaction were chosen by rule, from the molecule's groups and the face's sites. Each was searched with the potential PET-MAD (PET-MAD-S 1.6, learned from r²SCAN without spin), with D3(BJ) added, from many docked starts at a few sites of each kind, by climbing from half-made bonds and by driving them. DFT followed the likeliest paths of the likeliest sorts, going by their tops and by how firmly their products are held. A product is its own path's unless its outcome says otherwise, and a lower one may lie at another site. A saddle has a negative curvature in DFT, and was followed down on both sides. No barrier was searched for between the gas, the bound state and a path's own start. A lower path, or another reaction altogether, may exist.", "warnings": "The optimiser's points go through the program's interface for dynamics, which can warn of a trajectory's energy whenever the search jumps to an unrelated structure. A real change of electronic state at a given structure shows against its single point, and is then listed as a doubt.", "states": "All of these are r²SCAN+rVV10's, unless a key names another method. An atom's number is its place in the cell, and a bonded neighbour is any atom within about 1.3 times the sum of the covalent radii, which at a saddle can be a mere contact. Energies count from the surface before the step, with any arriving gas far away. An imaginary wavenumber is from DFT's curvature along a direction that the optimiser's model gave, so its size is a lower limit. Where a molecule has no bound empty level, its LUMO is a state of its box. A d band's centre is taken from 10 eV below the Fermi level to 5 eV above. The dipole is the whole cell's, and is positive where its positive end is on top. Lists of vibrations hold the other atoms still, and so can give a smaller imaginary one. Positions are those of the molecule and the atoms that hold it, with the vacuum along +z."}, "known_errors": ["This method's transition states missed our check against measurements: r²SCAN+rVV10 put 18 of 19, mostly of small molecules on silicon and metals, lower against the gas than experiments do, and was off by 0.38 eV on average (76% of their mean size, or 3.7 decades in a rate at 250 °C), and rev-vdW-DF2 by 0.30 eV (59%). A second check judged r²SCAN+rVV10's mean errors by pass marks that we fixed beforehand. Its measurements are mostly of small molecules, and its desorptions mostly of weakly bound ones, near 200 K. The 55 free-energy barriers to desorption from metals were 22% off, mostly too high, which passes, but is no better than guessing one value for all (rev-vdW-DF2 was 30% off, mostly too low, and misses). Without Au and Ag r²SCAN+rVV10's error is 32%, which would miss. The 31 on bare oxides and graphite were 18% off, which passes (rev-vdW-DF2 was 29% off, and misses). The 20 prefactors of desorption were 1.5 decades off, mostly too high, which only just passes, but is no better than guessing one value for all. The 16 free-energy barriers to a first reaction on metals were 26% off, mostly too low, which misses (rev-vdW-DF2 was 26% off, mostly too low, and misses). The 14 free-energy barriers to a layer's decomposition on metals were 51% off, mostly too high, which misses, and is no better than guessing one value for all (rev-vdW-DF2 was 50% off, and misses). The worst was four times too high, in a perfect layer that left its fragments no free site, and 3 more layers gave no value. The 10 chances that a precursor reacts at a collision were 4.2 decades off, too high in 8, which misses, and is no better than guessing one value for all (rev-vdW-DF2 was 4.0 decades off, too high in 8, and misses). About half of those references are our estimates from the dose that saturates a face, whereas the calculation is for its best site. The 12 chances that H₂ or CH₄ reacts at a collision with a metal were 1.6 decades off, too high in 12, which passes (rev-vdW-DF2 was 1.0 decades off, too high in 10, and passes). The 43 full layers' densities were 27% off, which misses. On metals the outcome was right for 42 of 43 molecules that react on heating, and 18 of 27 that leave whole, which misses. Another 5 of its slowest cases hadn't ended. No rate was checked for a precursor of Mo, Ru or Hf, on a native oxide, or for any precursor on a layer.", "Outside the rates, energies are electronic ones, extrapolated to no smearing, with no zero-point, thermal or entropy terms and no spin–orbit coupling. They hold for this slab and coverage, and the slab's size wasn't varied for this case.", "The layer is one small, perfect patch, and its neighbours' rearranging adds noise to every energy. A molecule beside a gap, a step or an earlier loss may go much sooner. One that has made further bonds to the face or to its neighbours, which this layer leaves out, may go much later.", "These are calculated steps on ideal slabs, and no forecast of whether or where a film grows, even where the methods agree. A rule that we built on such steps called 22 of 50 published cases of selective deposition rightly (44%), where always saying “no selectivity” gets 25."], "doubts": ["Some of these results are doubtful; see the notes after them."], "binding": {"value": {"quantity": "adsorption energy, which is negative where it binds. With its sign turned it's the barrier to desorption, if none lies in the way of adsorption"}, "held_by": "2 bonds between its H and the face's Ru", "shortest_distances_Å": {"its H to the face's Ru": 1.68}, "its_most_stretched_bond": "H–H, by 33%", "states": {"the surface alone": {"bonded_neighbours_Å": {"Ru76": "C106 2.53, 9 Ru at 2.57 to 2.72"}, "bader_charges_e": {"Ru76": 0.04}, "work_function_eV": 3.22, "d_band_centres_from_the_fermi_level_eV": {"Ru76": -1.78}, "dipole_e_Å": 1.69}, "the free molecule": {"bonded_neighbours_Å": {"H182": "H183 0.74", "H183": "H182 0.74"}, "bader_charges_e": {"H182": 0.0, "H183": 0.0}, "homo_lumo_gap_eV": {"r²SCAN+rVV10": 10.91}}, "the bound molecule": {"bonded_neighbours_Å": {"Ru76": "H183 1.68, H182 1.69, 9 Ru at 2.60 to 2.75", "H182": "H183 0.99, Ru76 1.69", "H183": "H182 0.99, Ru76 1.68"}, "bader_charges_e": {"Ru76": 0.02, "H182": -0.07, "H183": -0.05, "sum over the atoms from the gas": -0.12}, "work_function_eV": 3.48, "dipole_e_Å": 1.47}}, "vibrations": {"method": "r²SCAN+rVV10, harmonic, with imaginary wavenumbers written as negative", "moving_atoms": "H5", "zero_point_energy_less_the_reactants_eV": 0.11, "wavenumbers_per_cm": [2975, 2790, 2310, 2022, 1890, 1147, 1093, 1033, 980, 886, 870, 586, 435, 402, 209]}, "positions_Å": "Ru76 -8.13 12.48 12.35; H182 -7.89 12.98 13.95; H183 -8.63 12.32 13.95"}, "reactions": [{"sort": "the group's replacement by the co-reactant", "equation": "C₇H₁₈NSi* + H₂ → SiMe₃(NEt₂) + H*", "reacting_bonds": {"where_the_path's_search_began": "at a Ru atom bonded to one C and nine Ru, for the first molecule that was tried", "bonds_to_form": ["H183–C106"], "bonds_to_break": ["H182–H183"], "pairs_that_the_search_drew_together": ["H182–Ru80"], "bonds_free_to_break_or_stay": ["C106–Ru76", "C106–Ru80", "C106–Ru96", "N115–Ru100"]}, "outcome": "Two saddles were found on the path. DFT relaxed another start at this site to a minimum with the by-product still adsorbed, and that gives the products on the surface. This path wasn't joined to it. The by-product was then taken away and the rest relaxed by DFT, with no saddle for its leaving searched for.", "doubts": ["Some of these results are doubtful; see the notes after them."], "values": [{"quantity": "barrier, from the bound molecule to the highest saddle"}, {"quantity": "energy of the highest saddle, from the reactants apart", "eV": {"optB88-vdW": 0.09, "rev-vdW-DF2": 0.05, "RPBE": 0.12}}, {"quantity": "largest rise to a saddle on the path itself, between the two states that give it in r²SCAN+rVV10", "definition": "The energy of saddle 2 less that of intermediate 1. It's the path's largest rise from a minimum to a later saddle.", "eV": {"r²SCAN+rVV10": 0.88, "optB88-vdW": 0.86, "rev-vdW-DF2": 0.84, "RPBE": 0.85}, "agreement": "The slab's 3 methods with dispersion span 0.04 eV, or 5% of r²SCAN+rVV10's value."}, {"quantity": "reaction energy with all the products on the surface, from the reactants apart", "eV": {"r²SCAN+rVV10": -0.57, "optB88-vdW": -0.6, "rev-vdW-DF2": -0.48, "RPBE": -0.55}, "agreement": "The slab's 3 methods with dispersion agree on the sign, and span 0.12 eV, or 21% of r²SCAN+rVV10's value. RPBE, without dispersion, has the same sign as r²SCAN+rVV10."}, {"quantity": "reaction energy with the by-product in the gas, from the reactants apart", "eV": {"r²SCAN+rVV10": 0.46, "optB88-vdW": 0.51, "rev-vdW-DF2": 0.32, "RPBE": -1.99}, "agreement": "The slab's 3 methods with dispersion agree on the sign, and span 0.19 eV, or 41% of r²SCAN+rVV10's value. RPBE, without dispersion, has the opposite sign to r²SCAN+rVV10."}, {"quantity": "desorption energy of the by-product, which includes the surface's relaxation afterwards, with no barrier searched for"}], "notes": ["Where two minima follow each other on the path, the saddle between them wasn't located. They can differ in conformation or in bonding."], "states": [{"state": "the path's start", "is": "a minimum", "energy_eV": -0.13, "lengths_Å": {"H183–C106": 2.89, "H182–H183": 0.99, "H182–Ru80": 3.05, "C106–Ru76": 3.43, "C106–Ru80": 3.46, "C106–Ru96": 2.16, "N115–Ru100": 2.37}, "bonded_neighbours_Å": {"Ru76": "H183 1.68, H182 1.69, 9 Ru at 2.60 to 2.75", "Ru80": "9 Ru at 2.54 to 2.75", "Ru96": "C106 2.16, 9 Ru at 2.61 to 2.74", "Ru100": "N115 2.37, 9 Ru at 2.63 to 2.74", "C106": "H107 1.09, H108 1.10, Si101 1.83, Ru96 2.16", "N115": "C116 1.49, C114 1.49, Si101 1.82, Ru100 2.37", "H182": "H183 0.99, Ru76 1.69", "H183": "H182 0.99, Ru76 1.68"}, "bader_charges_e": {"Ru76": 0.02, "Ru80": -0.01, "Ru96": 0.15, "Ru100": 0.09, "C106": -1.04, "N115": -1.39, "H182": -0.07, "H183": -0.05, "sum over the atoms from the gas": -0.12}, "work_function_eV": 3.48, "dipole_e_Å": 1.47, "other_bonds_since_the_reactants": "Ru76–H182, Ru76–H183, Ru92–H134 and Ru97–C133 formed, and Ru79–H119, Ru80–H107, Ru88–C133 and Ru88–H134 parted"}, {"state": "intermediate 1", "is": "a minimum", "energy_eV": -0.95, "lengths_Å": {"H183–C106": 3.13, "H182–H183": 2.74, "H182–Ru80": 3.28, "C106–Ru76": 3.23, "C106–Ru80": 3.32, "C106–Ru96": 2.15, "N115–Ru100": 2.37}, "bonded_neighbours_Å": {"Ru76": "H182 1.88, H183 1.89, 9 Ru at 2.58 to 2.75", "Ru80": "9 Ru at 2.55 to 2.71", "Ru96": "C106 2.15, 9 Ru at 2.59 to 2.75", "Ru100": "N115 2.37, 9 Ru at 2.63 to 2.74", "C106": "H108 1.10, H107 1.10, Si101 1.83, Ru96 2.15", "N115": "C114 1.49, C116 1.49, Si101 1.82, Ru100 2.37", "H182": "Ru85 1.88, Ru76 1.88, Ru81 1.90", "H183": "Ru97 1.87, Ru77 1.87, Ru76 1.89"}, "bader_charges_e": {"Ru76": 0.14, "Ru80": -0.01, "Ru96": 0.14, "Ru100": 0.09, "C106": -1.04, "N115": -1.39, "H182": -0.29, "H183": -0.28}, "work_function_eV": 3.51, "dipole_e_Å": 1.44, "other_bonds_since_the_reactants": "Ru76–H182, Ru76–H183, Ru77–H183, Ru81–H182, Ru85–H182, Ru92–H134, Ru97–C133 and Ru97–H183 formed, and Ru79–H119, Ru80–H107, Ru88–C133 and Ru88–H134 parted"}, {"state": "saddle 1", "is": "a saddle", "energy_eV": -0.62, "lengths_Å": {"H183–C106": 2.33, "H182–H183": 2.97, "H182–Ru80": 3.3, "C106–Ru76": 3.55, "C106–Ru96": 2.17, "N115–Ru100": 2.39}, "angles_deg": {"H182–H183–C106": 106, "Ru76–C106–H183": 26, "Ru80–C106–H183": 70, "Ru96–C106–H183": 56}, "imaginary_wavenumber_per_cm": 345, "bonded_neighbours_Å": {"Ru76": "H183 1.77, H182 1.86, 9 Ru at 2.56 to 2.82", "Ru80": "9 Ru at 2.55 to 2.72", "Ru96": "C106 2.17, 9 Ru at 2.63 to 2.80", "Ru100": "N115 2.39, 9 Ru at 2.63 to 2.74", "C106": "H107 1.09, H108 1.10, Si101 1.82, Ru96 2.17", "N115": "C116 1.49, C114 1.49, Si101 1.81, Ru100 2.39", "H182": "Ru76 1.86, Ru85 1.90, Ru81 1.92", "H183": "Ru97 1.76, Ru76 1.77"}, "bader_charges_e": {"Ru76": 0.1, "Ru80": -0.01, "Ru96": 0.19, "Ru100": 0.1, "C106": -1.03, "N115": -1.39, "H182": -0.29, "H183": -0.22}, "dipole_e_Å": 1.45, "other_bonds_since_the_reactants": "Ru81–H182, Ru85–H182, Ru92–H134, Ru97–C133, Ru97–H135 and Ru97–H183 formed, and Ru79–H119, Ru80–H107, Ru88–C133 and Ru88–H134 parted"}, {"state": "intermediate 2", "is": "a minimum", "energy_eV": -0.62, "lengths_Å": {"H183–C106": 2.25, "H182–H183": 3.05, "H182–Ru80": 3.3, "C106–Ru76": 3.58, "C106–Ru80": 3.52, "C106–Ru96": 2.18, "N115–Ru100": 2.39}, "other_bonds_since_the_reactants": "Ru76–H182, Ru76–H183, Ru81–H182, Ru85–H182, Ru92–H134, Ru96–H183, Ru97–C133, Ru97–H135 and 1 more formed, and Ru79–H119, Ru80–H107, Ru88–C133 and Ru88–H134 parted"}, {"state": "intermediate 3", "is": "a minimum", "energy_eV": -0.56, "lengths_Å": {"H183–C106": 2.24, "H182–H183": 2.74, "H182–Ru80": 1.97, "C106–Ru76": 3.56, "C106–Ru80": 3.46, "C106–Ru96": 2.18, "N115–Ru100": 2.41}, "other_bonds_since_the_reactants": "Ru76–H182, Ru76–H183, Ru85–H182, Ru92–H134, Ru96–H183, Ru97–C133 and Ru97–H183 formed, and Ru79–H119, Ru80–H107, Ru88–C133 and Ru88–H134 parted"}, {"state": "saddle 2", "is": "a saddle", "lengths_Å": {"H183–C106": 1.44, "H182–H183": 2.73, "H182–Ru80": 1.97, "C106–Ru76": 3.39, "C106–Ru96": 2.31, "N115–Ru100": 2.39}, "angles_deg": {"H182–H183–C106": 95, "Ru76–C106–H183": 26, "Ru80–C106–H183": 67, "Ru96–C106–H183": 47}, "imaginary_wavenumber_per_cm": 899, "bonded_neighbours_Å": {"Ru76": "H182 1.87, 9 Ru at 2.57 to 2.76", "Ru80": "H182 1.97, 9 Ru at 2.56 to 2.75", "Ru96": "H183 1.71, C106 2.31, 9 Ru at 2.62 to 2.77", "Ru100": "N115 2.39, 9 Ru at 2.63 to 2.75", "C106": "H107 1.09, H108 1.10, Si101 1.85, Ru96 2.31", "N115": "C116 1.49, C114 1.49, Si101 1.80, Ru100 2.39", "H182": "Ru85 1.84, Ru76 1.87, Ru80 1.97", "H183": "Ru96 1.71"}, "bader_charges_e": {"Ru80": 0.04, "Ru96": 0.08, "Ru100": 0.08, "C106": -0.95, "N115": -1.41, "H182": -0.29, "H183": -0.01}, "work_function_eV": 3.44, "dipole_e_Å": 1.5, "other_bonds_since_the_reactants": "Ru85–H182, Ru92–H134 and Ru97–C133 formed, and Ru79–H119, Ru80–H107, Ru88–C133 and Ru88–H134 parted"}, {"state": "the path's end", "is": "a minimum", "energy_eV": -0.44, "lengths_Å": {"H183–C106": 1.11, "H182–H183": 3.44, "H182–Ru80": 1.92, "C106–Ru76": 3.92, "C106–Ru80": 3.93, "C106–Ru96": 3.09, "N115–Ru100": 2.56}, "bonded_neighbours_Å": {"Ru76": "H182 1.88, 9 Ru at 2.58 to 2.72", "Ru80": "H182 1.92, 9 Ru at 2.58 to 2.72", "Ru96": "9 Ru at 2.56 to 2.73", "Ru100": "9 Ru at 2.64 to 2.74", "C106": "H107 1.09, H108 1.10, H183 1.11, Si101 1.86", "N115": "C116 1.49, C114 1.49, Si101 1.81", "H182": "Ru85 1.87, Ru76 1.88, Ru80 1.92", "H183": "C106 1.11"}, "bader_charges_e": {"Ru76": 0.02, "Ru80": 0.02, "Ru96": -0.02, "Ru100": 0.05, "C106": -0.77, "N115": -1.41, "H182": -0.29, "H183": -0.02}, "work_function_eV": 3.45, "dipole_e_Å": 1.5, "other_bonds_since_the_reactants": "Ru76–H182, Ru85–H182, Ru92–H134 and Ru97–C133 formed, and Ru79–H119, Ru80–H107, Ru88–C133 and Ru88–H134 parted"}, {"state": "the leaving gas", "is": "a molecule of SiC₇H₁₉N", "lengths_Å": {"H183–C106": 1.09}, "bonded_neighbours_Å": {"C106": "H183 1.09, H107 1.09, H108 1.09, Si101 1.87", "N115": "C114 1.45, C116 1.46, Si101 1.73", "H183": "C106 1.09"}, "bader_charges_e": {"C106": -0.72, "N115": -1.53, "H183": 0.0}, "homo_lumo_gap_eV": {"r²SCAN+rVV10": 4.64}}, {"state": "the products together on the surface", "bonded_neighbours_Å": {"Ru76": "9 Ru at 2.57 to 2.69", "Ru80": "9 Ru at 2.57 to 2.74", "Ru96": "9 Ru at 2.55 to 2.72", "Ru100": "9 Ru at 2.63 to 2.74", "C106": "H183 1.09, H108 1.10, H107 1.10, Si101 1.87", "N115": "C116 1.47, C114 1.48, Si101 1.80", "H182": "Ru98 1.87, Ru97 1.88, Ru93 1.89", "H183": "C106 1.09"}, "bader_charges_e": {"Ru76": -0.07, "Ru80": -0.05, "Ru96": -0.07, "Ru100": 0.03, "C106": -0.78, "N115": -1.42, "H182": -0.3, "H183": 0.03}, "work_function_eV": 3.29, "dipole_e_Å": 1.63}, {"state": "the product without its by-product", "bonded_neighbours_Å": {"Ru76": "9 Ru at 2.57 to 2.72", "Ru80": "9 Ru at 2.56 to 2.70", "Ru96": "9 Ru at 2.57 to 2.70", "Ru100": "9 Ru at 2.58 to 2.70", "H182": "Ru98 1.87, Ru97 1.88, Ru93 1.89"}, "bader_charges_e": {"Ru76": -0.07, "Ru80": -0.08, "Ru96": -0.08, "Ru100": -0.08, "H182": -0.3}, "work_function_eV": 3.55, "dipole_e_Å": 1.4}], "vibrations_at_its_top": {"method": "r²SCAN+rVV10, harmonic, with imaginary wavenumbers written as negative", "moving_atoms": "C7H21NSi", "wavenumbers_per_cm": [3114, 3105, 3102, 3099, 3089, 3087, 3066, 3060, 3032, 3028, 3018, 3013, 2990, 2933, 2886, 2844, 2836, 2768, 2316, 1644, 1486, 1479, 1470, 1465, 1454, 1449, 1443, 1437, 1417, 1395, 1383, 1376, 1373, 1369, 1340, 1308, 1295, 1274, 1268, 1182, 1180, 1145, 1128, 1112, 1097, 1085, 1057, 1049, 1028, 898, 878, 864, 838, 826, 809, 803, 776, 768, 743, 723, 688, 660, 638, 582, 578, 524, 490, 425, 387, 365, 322, 315, 280, 259, 252, 229, 219, 217, 204, 197, 172, 148, 139, 124, 110, 106, 78, 72, 46, -902]}, "positions_Å": {"saddle 2": "Ru76 12.10 0.81 12.32; Ru80 14.86 0.81 12.31; Ru85 13.49 3.13 12.31; Ru96 13.52 -1.55 12.39; Ru100 16.21 -1.54 12.41; Si101 14.83 -2.13 15.42; C102 14.73 -1.77 17.28; H103 14.50 -2.69 17.83; H104 13.93 -1.06 17.51; H105 15.65 -1.37 17.70; C106 13.35 -1.28 14.68; H107 13.34 -0.24 15.05; H108 12.52 -1.78 15.19; C109 14.72 -3.98 15.27; H110 15.10 -4.47 14.35; H111 13.67 -4.28 15.37; H112 15.28 -4.47 16.08; C113 15.85 0.82 15.49; C114 16.89 -0.26 15.32; N115 16.42 -1.57 14.79; C116 17.51 -2.56 15.05; C117 17.81 -2.95 16.49; H118 16.36 1.76 15.69; H119 15.26 0.98 14.58; H120 15.16 0.62 16.32; H121 17.69 0.09 14.64; H122 17.37 -0.43 16.29; H123 17.26 -3.49 14.50; H124 18.43 -2.16 14.60; H125 18.59 -3.71 16.47; H126 18.18 -2.11 17.09; H127 16.95 -3.38 17.01; H182 13.42 1.63 13.38; H183 12.48 -0.92 13.60", "the product without its by-product": "Ru76 12.16 0.77 12.30; Ru80 14.83 0.76 12.30; Ru93 9.48 -3.94 12.38; Ru96 13.49 -1.55 12.31; Ru97 10.82 -1.52 12.32; Ru98 8.08 -1.56 12.31; Ru100 16.19 -1.56 12.31; H182 9.45 -2.32 13.34"}, "notes_on_the_results": {"doubts": ["H182–H183 parted between the path's start and intermediate 1, where no saddle was located, so the saddles given are those of other parts of the step.", "By the surface after the step, Ru78–H178 formed too."]}}], "notes_on_the_results": {"doubts": ["The layer is crowded, in that its weakest molecule gains 0.8 eV less than a lone one in r²SCAN+rVV10. Any one molecule's loss can relieve that, so a fast loss may only thin the layer.", "The face has rearranged under the bound molecule, in that 3 of its Ru–C and 3 of its Ru–H bonds parted. The binding includes that, and no barrier to it was searched for.", "The bound molecule has a bond far longer than in the gas (H–H, by 33%), so it's only loosely called whole."]}, "run_times": ["r²SCAN+rVV10 relaxation, with the learned potential PET-MAD choosing the steps, 11 runs (155 to 183 atoms): 248 to 2,811 s each on 16 vCPUs (AMD EPYC, Intel Xeon).", "r²SCAN+rVV10 single point, with a search for lower electronic states, 21 runs (155 to 183 atoms): 1,491 to 4,706 s each on 16 vCPUs (AMD EPYC, Intel Xeon).", "r²SCAN+rVV10 relaxation of a molecule in the DFT code, with the learned potential PET-MAD choosing the steps, 3 runs (2 to 28 atoms): 15 to 102 s each on 8 vCPUs (AMD EPYC, Intel Xeon).", "r²SCAN+rVV10 single point of a molecule in the DFT code, with a search for lower electronic states, 3 runs (2 to 28 atoms): 15 to 101 s each on 8 vCPUs (AMD EPYC, Intel Xeon).", "search for the step's paths with the learned potential PET-MAD and D3(BJ) (183 atoms): 6,531 s on 32 vCPUs (AMD EPYC).", "r²SCAN+rVV10 search for saddles and their ends in the DFT code, with the learned potential PET-MAD choosing the steps, 5 runs (183 atoms): 9,915 to 24,076 s each on 16 vCPUs (AMD EPYC, Intel Xeon).", "anneals by molecular dynamics, and relaxations with a learned potential, and not DFT, 2 runs (155 atoms): 30 to 75 s each on one shared H100.", "rev-vdW-DF2 single point of a molecule in the DFT code, with a search for lower electronic states, 3 runs (2 to 28 atoms): 9 to 94 s each on 8 vCPUs (AMD EPYC, Intel Xeon).", "optB88-vdW single point of a molecule in the DFT code, with a search for lower electronic states, 3 runs (2 to 28 atoms): 10 to 96 s each on 8 vCPUs (AMD EPYC, Intel Xeon).", "RPBE single point of a molecule in the DFT code, with a search for lower electronic states, 3 runs (2 to 28 atoms): 5 to 47 s each on 8 vCPUs (AMD EPYC, Intel Xeon).", "rev-vdW-DF2 single point, with a search for lower electronic states, 4 runs (155 to 183 atoms): 637 to 2,724 s each on 16 vCPUs (AMD EPYC, Intel Xeon).", "optB88-vdW single point, with a search for lower electronic states, 4 runs (155 to 183 atoms): 644 to 2,112 s each on 16 vCPUs (AMD EPYC, Intel Xeon).", "RPBE single point, with a search for lower electronic states, 4 runs (155 to 183 atoms): 545 to 1,032 s each on 16 vCPUs (AMD EPYC, Intel Xeon).", "rev-vdW-DF2 single points on 4 structures in the DFT code, with a search for lower electronic states (183 atoms): 9,952 s on 16 vCPUs (Intel Xeon).", "optB88-vdW single points on 4 structures in the DFT code, with a search for lower electronic states (183 atoms): 9,160 s on 16 vCPUs (Intel Xeon).", "RPBE single points on 4 structures in the DFT code, with a search for lower electronic states (183 atoms): 2,239 s on 16 vCPUs (AMD EPYC).", "rev-vdW-DF2 single points on 5 structures in the DFT code, with a search for lower electronic states (183 atoms): 3,422 s on 16 vCPUs (AMD EPYC).", "optB88-vdW single points on 5 structures in the DFT code, with a search for lower electronic states (183 atoms): 6,767 s on 16 vCPUs (Intel Xeon).", "RPBE single points on 5 structures in the DFT code, with a search for lower electronic states (183 atoms): 2,894 s on 16 vCPUs (AMD EPYC).", "r²SCAN+rVV10 force constants by finite differences in the DFT code, 20 runs (155 to 183 atoms): 342 to 7,276 s each on 16 vCPUs (AMD EPYC, Intel Xeon).", "r²SCAN+rVV10 force constants by finite differences in the DFT code, 2 runs (2 to 28 atoms): 29 to 2,479 s each on 8 vCPUs (AMD EPYC, Intel Xeon)."]}